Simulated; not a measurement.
{"formula": "Mg2HgSe3", "space_group": "Cc", "property": "effective masses", "method": {"name": "r²SCAN+rVV10 without spin–orbit coupling or phonons, as the bare bands' conductivity masses, averaged over each edge's carriers at 300 K", "program": "The DFT code and BoltzTraP2 26.3.1", "known_error": "In our tests against HSE06 with spin–orbit coupling, r²SCAN's mean masses were 8% off for the electrons of 12 semiconductors and 13% off for the holes of nine, which were mostly too light."}, "notes": ["A carrier's mass is the harmonic mean over directions.", "The distance to the next band is the least at one k-point, among the states within 0.1 eV of the edge.", "Spin–orbit coupling on its heavy atoms can change the masses markedly.", "The remaining notes are on the crystal's structure and ground state.", "The gap in r²SCAN+rVV10 is typically 20 to 30% too narrow, by our tests."], "structure": {"cell": {"a": 7.338, "b": 12.708, "c": 7.362, "beta": 109.62}, "sites": [["Mg", "4a", 0, 0.0822, 0], ["Mg", "4a", 0.0043, 0.249, 0.5005], ["Hg", "4a", 0.0033, 0.4138, 0.0002], ["Se", "4a", 0.3706, 0.0878, 0.1162], ["Se", "4a", 0.3745, 0.257, 0.6311], ["Se", "4a", 0.3895, 0.4162, 0.1309]], "relaxed_in": "r²SCAN+rVV10", "starting_structure": "a calculated one from the Alexandria database"}, "values": {"electron_mass_mₑ": 0.19, "electron_masses_by_direction_mₑ": {"at 30° from the normal to the ab plane": 0.18, "along b": 0.2, "at 30° from a": 0.2}, "electron_density_of_states_mass_mₑ": 0.18, "effective_density_of_conduction_states_at_300_K_per_cm3": 2e+18, "conduction_bottom_at": "Γ", "distance_to_the_next_conduction_band_eV": 1.15, "hole_mass_mₑ": 1.1, "hole_masses_by_direction_mₑ": {"at 10° from the normal to the ab plane": 0.51, "at 10° from a": 1.7, "along b": 4.0}, "hole_density_of_states_mass_mₑ": 2.6, "effective_density_of_valence_states_at_300_K_per_cm3": 1.1e+20, "valence_top_at": "Γ", "distance_to_the_next_valence_band_eV": 0.01}, "ground_state": {"method": "r²SCAN+rVV10", "program": "dft", "energy_above_hull_meV_per_atom": 33, "magnetic_order": "none"}, "run_times": {"this_property": ["r²SCAN+rVV10 single point with band energies, 6 runs (12 atoms, 3×3×3 k-mesh): from 20 s (bands at 60 k-points) to 66 s (bands at 281 k-points) on 16 vCPUs (AMD EPYC), summing to 4.7 min.", "BoltzTraP2, band interpolation and Boltzmann transport (12 atoms, 5 bands, 668 irreducible k-points): 28 s on 4 vCPUs (AMD EPYC).", "Together these used 77 vCPU-minutes."]}}